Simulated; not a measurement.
{"formula": "Zr5Fe3", "space_group": "P4/mmm", "property": "orbital make-up of the electronic states", "method": {"name": "r²SCAN, with Löwdin's projections of the states", "program": "our DFT code", "known_error": "In our tests on 61 crystals, our DFT code and VASP agreed within 0.05 eV on a centre and 1 point on a share nine times in ten, but another choice of orbitals often changes a share by 10 to 60% of itself, and typically moves a centre by 0.1 eV, or by 0.3 for an early metal's d and 0.7 for a metal's p."}, "notes": ["Our DFT code projects the states on free atoms' orbitals, made orthogonal by Löwdin's method, and our own script averages over energy, so counts and shares are approximate.", "A shell's centre is the mean energy of the middle 80% of its filled states, over all its element's atoms, and its marks are the means around their 10% and 90% points. Its count includes its share of the bonds, so a formally empty shell has one too.", "Energies are from the Fermi level, and states are counted down to −12 eV, or −17 for Zr 4d. A shell may have gaps between its marks, so its centre is a mean and needn't be a level. Weight in a distant band can pull a mark far out, and the centre too.", "Densities of states are of both spins, and are converged to about 5%, except beside narrow peaks and in dips. Those at the Fermi level are averaged over about 0.1 eV, so beside a steep edge they take in its tail.", "The rest of the states lies in shells that aren't named, such as most elements' outer s, or in no orbital, as between the atoms. Most metals' empty p shells aren't projected on, so their neighbours' counts and shares take in part of that weight.", "The remaining notes are on the crystal's structure and ground state.", "r²SCAN puts the magnetic metals Cr, Fe and Co too low in energy beside many of their compounds, so one that has been made can seem unstable, most of all where that element is among its competing phases.", "r²SCAN can give a metal moments that are too large, or that the real one lacks, and can choose the wrong order."], "values": {"filled_shells": {"Zr 4d": {"electrons_per_atom": 3.2, "centre_eV": -1.79, "lower_mark_eV": -3.4, "upper_mark_eV": -0.4}, "Fe 3d": {"electrons_per_atom": 6.9, "centre_eV": -1.77, "lower_mark_eV": -3.1, "upper_mark_eV": -0.5}}, "states_at_the_fermi_level_per_eV_per_atom": 1.0, "mean_states_per_eV_per_atom_in_ranges_from_the_fermi_level": {"−1.5 to 0 eV": 1.35, "−0.3 to 0 eV": 1.02, "0 to 0.3 eV": 0.96, "0 to 1.5 eV": 0.83}, "shares_at_the_fermi_level_percent": {"Zr 4d": 50, "Fe 3d": 37, "the rest": 12}, "states_at_the_fermi_level_per_eV_per_atom_of_its_element": {"Zr 4d": 0.8, "Fe 3d": 0.99}}, "structure": {"cell": {"a": 3.228, "c": 14.031}, "sites": [["Zr", "1a", 0, 0, 0], ["Zr", "2g", 0, 0, 0.2254], ["Zr", "2h", 0.5, 0.5, 0.3878], ["Fe", "1b", 0, 0, 0.5], ["Fe", "2h", 0.5, 0.5, 0.1164]], "relaxed_in": "r²SCAN", "starting_structure": "a guess, made by putting other elements into a known structure and scaling its cell"}, "ground_state": {"method": "r²SCAN", "program": "our DFT code", "energy_above_hull_meV_per_atom": 115, "magnetic_order": "ferrimagnetic"}, "notes_on_the_results": {"notes": ["Within 1.5 eV of the Fermi level the density of states, per eV and atom and averaged over about 0.1 eV, is highest (1.75) at −0.70 eV. Within 1.5 eV of the Fermi level it is lowest (0.65) at +0.50 eV."]}, "run_times": {"this_property": ["Our DFT code, r²SCAN single point with density of states (8 atoms, 363 k-points, 2,000-point k-mesh for the density of states, spin-polarised): 30 s on 16 vCPUs (AMD EPYC)."]}}